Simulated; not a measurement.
{"formula": "Ca2InAl", "space_group": "P4/mmm", "property": "plasma frequency and Fermi velocity", "method": {"name": "r²SCAN", "program": "The DFT code and BoltzTraP2 26.3.1", "known_error": "In our tests on 28 metals, its plasma frequencies missed the measured ones by 13% in the median and were mostly too high, most of all in the magnets Fe and FeSn, at 1.7 and 2.6 times the measured."}, "notes": ["BoltzTraP2 interpolated the bands from 441 irreducible k-points. The sums over the Fermi surface are at 300 K, without spin–orbit coupling. The plasma frequency is Drude's, unscreened. All electrons are taken to have one mean free path λ, which isn't calculated. Correlations that make electrons heavier are left out."], "values": {"plasma_frequency_eV": 6.19, "rms_fermi_velocity_1e5_m_per_s": 9.7, "resistivity_times_mean_free_path_1e-16_ohm_m2": 12.7, "lowest_plasma_frequency_eV": 6.04, "highest_plasma_frequency_eV": 6.27, "resistivity_times_mean_free_path_along_best_axis_1e-16_ohm_m2": 12.7, "resistivity_times_mean_free_path_along_worst_axis_1e-16_ohm_m2": 12.7}, "structure": {"cell": {"a": 5.342, "c": 3.782}, "sites": [["Ca", "2e", 0, 0.5, 0.5], ["In", "1a", 0, 0, 0], ["Al", "1c", 0.5, 0.5, 0]], "relaxed_in": "r²SCAN", "starting_structure": "a calculated one from the Alexandria database"}, "ground_state": {"method": "r²SCAN", "program": "dft", "energy_above_hull_meV_per_atom": 72, "magnetic_order": "none"}, "notes_on_the_results": {"notes": ["The plasma frequency is 6.27 eV in the ab plane and 6.04 along c, with a root mean square of 6.19. On their own k-mesh, these sums have 0.42 states per eV and atom at the Fermi level."]}, "run_times": {"this_property": ["r²SCAN single point with band energies, 5 runs (4 atoms, 432 k-points): from 9 s (bands at 320 k-points) to 23 s (bands at 441 k-points) on 4 vCPUs (Intel Xeon), summing to 67 s.", "BoltzTraP2, band interpolation and Boltzmann transport, 3 runs (4 atoms, 4 bands): from 8 s (80 irreducible k-points) to 11 s (441 irreducible k-points) on 4 vCPUs (Intel Xeon), summing to 27 s.", "Together these used 6.3 vCPU-minutes."]}}